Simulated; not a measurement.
{"formula": "HgInZrI6", "space_group": "P312", "property": "refractive index and optical absorption", "method": {"name": "r²SCAN+rVV10 by independent particles, moved to HSE06's gap, without excitons, local fields, phonons or spin–orbit coupling", "program": "dft", "known_error": "We have no test on magnets, and in our tests on 54 other crystals with direct gaps over 1.2 eV, it missed the refractive index measured below the gap by 3% on average."}, "notes": ["In a magnet one shift for all transitions is crude, and those within an ion's own shell, which colour many such crystals, are missing. If p, d or f levels of Hg and I form a band edge, spin–orbit coupling mixes them, which can brighten a weak or forbidden transition, though not one that parity forbids.", "The onsets share the error of HSE06's gap. We have no test on such magnets, and in our tests on 44 magnetic insulators of 3d metals HSE06 missed the measured gap by 0.7 eV on average.", "The remaining notes are on the crystal's structure and ground state.", "r²SCAN+rVV10 can choose the wrong magnetic order, or give one to a crystal that really has none."], "caution": "Some of these results are doubtful; see the notes after them.", "structure": {"cell": {"a": 7.534, "c": 8.065}, "sites": [["Hg", "1a", 0, 0, 0], ["In", "1d", "1/3", "2/3", 0.5], ["Zr", "1f", "2/3", "1/3", 0.5], ["I", "6l", 0.3669, 0.0148, 0.7099]], "relaxed_in": "r²SCAN+rVV10", "starting_structure": "a calculated one from the Alexandria database"}, "values": {"refractive_index_at_long_wavelengths": 2.81, "electronic_permittivity": 7.9, "refractive_index_at_589_nm": 2.45, "refractive_index_at_589_nm_by_polarisation": {"across c": 2.42, "along c": 2.5}, "birefringence_at_long_wavelengths": 0.49, "birefringence_at_589_nm": 0.078, "abbe_number": null, "onset_of_direct_absorption_at_1_per_μm_eV": 0.56, "onset_above_band_gap_eV": 0.09, "onset_of_direct_absorption_at_10_per_μm_eV": 1.12, "direct_absorption_at_589_nm_per_μm": 5.3, "efficiency_of_an_ideal_solar_cell_0.5_μm_thick_by_direct_absorption_percent": 9.4}, "ground_state": {"method": "r²SCAN+rVV10", "program": "dft", "energy_above_hull_meV_per_atom": 105, "magnetic_order": "antiferromagnetic", "kind_of_order_is_decided_in_this_method": false}, "notes_on_the_results": {"notes": ["Every transition is moved up by 0.25 eV, which makes the least direct gap 0.56 eV, as in HSE06. The band gap in HSE06 is 0.47 eV, and without phonons nothing is absorbed between the two.", "The transition across r²SCAN+rVV10's least direct gap is forbidden or nearly so: its Kane energy 2|p|²/m is under 0.01 eV. No transition at that point up to 3.0 eV higher has a mean Kane energy of 1 eV.", "Up to 8 eV, the mean ε₂, smoothed by 0.1 eV, has 6 peaks, of which the lowest in energy and the most prominent are 13 at 1.2 eV, 3.7 at 2.4 eV, 4.0 at 4.0 eV and 7.3 at 6.3 eV.", "Light of 589 nm lies above the direct gap, so the index there is the real part of a complex one, which we haven't tested and which can change fast with the wavelength. The mean index doesn't rise from 656 nm to 486, where it is 2.39 and 2.10, so it has no Abbe number.", "Sunlight (AM1.5G) offers 66.8 mA/cm² above the band gap of 0.47 eV, of which a film 500 nm thick on a mirror, with no reflection at its front, absorbs 48.8 by direct transitions. With only the radiative loss of a perfect absorber with that gap, a film's efficiency would be 9.4%.", "Where absorption is strong near so narrow a direct gap, a small error in that gap changes the index greatly, even at long wavelengths. So the index, the permittivity and any birefringence may be far off.", "The remaining notes are on the crystal's structure and ground state.", "The crystal's strongest bonds, judged by their lengths, formed layers before its relaxation, and now form a three-dimensional network.", "The magnetic order is undecided, since the lowest states are too close to rank with confidence.", "The gap depends on the order: in r²SCAN+rVV10 and on the same k-points, another state, with a net moment of 1.0 μB per formula unit, has no gap.", "The ground state's band edges weren't searched for again with spin–orbit coupling, so its gap with that may be too wide.", "In r²SCAN+rVV10, a gap as narrow as this crystal's is often half the real one, or less."]}, "run_times": {"this_property": ["HSE06 single point with band energies, 2 runs (18 atoms, 12 k-points, spin-polarised): 74 s (bands at 5 k-points) and 1.9 min (bands at 3 k-points) on 32 vCPUs.", "r²SCAN+rVV10 single point with independent-particle optics (18 atoms, 147 k-points, 287 bands, k·p interpolation between the k-points, spin-polarised): 5.2 min on 16 vCPUs (Intel Xeon).", "r²SCAN+rVV10 single point with independent-particle optics (18 atoms, 147 k-points, 1 k-point for the optics, 36 empty bands, spin-polarised): 2.3 min on 16 vCPUs (Intel Xeon).", "Together these used 3.7 vCPU-hours."]}}